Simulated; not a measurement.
{"formula": "K4MgW3O12", "space_group": "P-1", "property": "surface energy and band edges", "of": {"face": "(1 0 -1)", "terminations": ["half a plane of O, with O at 0.69 Å, K at 0.86 Å, KO (out of KO2) at 1.11 Å and WO at 1.34 Å beneath it as cut", "O (out of KO2), with half a plane of O at 1.02 Å and O at 1.12 Å beneath it as cut"]}, "method": {"name": "r²SCAN on a slab", "program": "dft"}, "notes": ["The cut isn't flat, but goes round some atoms.", "The cut breaks 12.5 K–O (2.61 to 3.48 Å) and 1.9 Mg–O (2.01 to 2.13 Å) bonds per nm², for the two new faces together.", "The slab's two sides differ, so its energy and stress are their means, and any pair of numbers is in the order of the terminations.", "The slab is bare and stoichiometric. A learned potential (PET-OMat) chose its cut.", "The values leave out spin–orbit coupling.", "The remaining notes are on the crystal's structure and ground state.", "In a wide-gap oxide of Ti, V, Nb, Ta, Mo or W, the gap in r²SCAN is typically 0 to 15% below the measured edge of absorption, by our tests."], "caution": "Some of these results are doubtful; see the notes after them.", "structure": {"cell": {"a": 7.791, "b": 9.92, "c": 9.964, "alpha": 93.2, "beta": 106.26, "gamma": 105.86}, "sites": [["K", "1a", 0, 0, 0], ["K", "1d", 0.5, 0, 0], ["K", "2i", 0.1422, 0.5635, 0.8843], ["K", "2i", 0.2451, 0.5269, 0.4717], ["K", "2i", 0.2817, 0.2401, 0.7774], ["Mg", "2i", 0.3395, 0.1222, 0.4512], ["W", "2i", 0.1162, 0.8516, 0.6088], ["W", "2i", 0.2616, 0.8151, 0.2554], ["W", "2i", 0.3809, 0.3585, 0.1906], ["O", "2i", 0.0543, 0.6973, 0.272], ["O", "2i", 0.1123, 0.1472, 0.4956], ["O", "2i", 0.1045, 0.6739, 0.6296], ["O", "2i", 0.1764, 0.9494, 0.7778], ["O", "2i", 0.2041, 0.4422, 0.1411], ["O", "2i", 0.2571, 0.9954, 0.268], ["O", "2i", 0.2672, 0.7825, 0.0814], ["O", "2i", 0.2965, 0.9237, 0.5294], ["O", "2i", 0.3404, 0.2171, 0.0563], ["O", "2i", 0.387, 0.3017, 0.3603], ["O", "2i", 0.4001, 0.5137, 0.7854], ["O", "2i", 0.4659, 0.7807, 0.3676]], "relaxed_in": "r²SCAN", "starting_structure": "a measured one from the Crystallography Open Database", "slab": {"atoms": 120, "thickness_A": 20.4, "surface_cell": {"a": 9.92, "b": 10.79, "gamma": 104.4}}}, "values": {"mean_surface_energy_J_per_m2": null, "ionisation_energy_eV": null, "electron_affinity_eV": null}, "ground_state": {"method": "r²SCAN", "program": "dft", "energy_above_hull_meV_per_atom": 4, "magnetic_order": "none"}, "notes_on_the_results": {"notes": ["As cut, the slab has an electric field inside, from a polar cut or from charge that passes between its sides, and it wasn't relaxed. Another termination of this face needn't have one. Such a field tilts a slab's levels, and makes its energy depend on its thickness. So its figures are unreliable, and none is given as a value."], "on_the_method": {"known_error": "None applies, since it gives no value."}}, "run_times": {"this_property": ["The learned potential PET-OMat, first guess at the structure, which DFT may not use (40 atoms): 17 s on 4 vCPUs (AMD EPYC).", "The learned potential PET-OMat, screening and relaxations of candidate slabs, 5 runs: from 3.1 min (at most 128 atoms, 1 face) to 14 min (at most 128 atoms, 12 faces) on 16 vCPUs (AMD EPYC), summing to 32 min.", "r²SCAN relaxation in a fixed cell, 4 runs (6 k-points, cell with vacuum): from 1.7 min (80 atoms, 6 steps) to 3.0 min (120 atoms, 6 steps) on 16 vCPUs (Intel Xeon), summing to 9.0 min.", "r²SCAN single point, 19 runs: from 14 s (40 atoms, 3×3×3 k-mesh) to 19 min (120 atoms, 36 k-points, cell with vacuum) on 16 vCPUs (Intel Xeon), summing to 89 min.", "r²SCAN single point with band energies, 4 runs: from 14 s (40 atoms, 12 k-points, bands at 1 k-point) to 3.9 min (120 atoms, 9 k-points, bands at 17 k-points, cell with vacuum) on 16 vCPUs, summing to 5.9 min.", "HSE06 single point with band energies (40 atoms, 12 k-points, bands at 3 k-points): 55 s on 32 vCPUs (Intel Xeon).", "HSE06 single point, 2 runs (80 atoms, 4 k-points, cell with vacuum): 4.1 to 6.2 min each on 16 vCPUs (Intel Xeon).", "Together these used 40 vCPU-hours.", "These runs were for 5 cuts of its faces together."]}}